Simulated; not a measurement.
{"material": "amorphous SiO₂/largely crystalline HfO₂ with an oxide layer of 75% Li and 25% Ga", "family": "dipole layers between amorphous silica and largely crystalline hafnia", "design": {"dopant": "Li", "codopant": "Ga", "share": 25}, "added_cations_1e14_per_cm2": {"Ga": 1.81, "Li": 5.44}, "method": "Learned potentials made this structure. NEP89 quenched the two films, and PET-MAD relaxed them, and then, with every mass set to 25 u, melted the middle of the stack at 5000 K, held it at 3200 K for 4.5 ps, cooled it to 1400 K in 9 ps and then to 100 K, and relaxed it. r²SCAN at 500 eV (PAW, Γ point, dipole correction) then relaxed it for up to 12 steps, towards 0.12 eV/Å. Atoms tagged 0 stayed where the potentials put them, and those tagged 2 moved as one body. The undoped stacks' and crystalline oxides' values were calculated beforehand in the DFT code, with the same PAW files. A threshold shift is the vacuum step of a blank, which is the same stack with a layer of HfO₂, less this stack's.", "check_against_measurements": "This method missed its check: for six elements, differences between mean shifts were 0.32 V off, where 0.25 was allowed and predicting no change gives 0.44. That supports a large change's direction, and not its size. The other quantities are unchecked. No measured shift was compared for Ga. No measured shift was compared for Li.", "limits": "There is no silicon channel, gate metal or fixed charge, and the layer was put at the interface by hand. The potentials have no explicit long-range electrostatics. PET-MAD's energies favour large dipoles more than r²SCAN's do, so it probably exaggerates differences between layers. The slab's free faces can set its gap. The melt's height is fixed by an assumed volume for each oxide, which the added thickness mostly repeats.", "note": "This is one small glass. Its step scatters from glass to glass by 0.6 to 1.2 V, depending on the layer, so only the mean of many is a prediction. A state's shares are as the DFT code divides it among the atoms, and another division would give other shares.", "zero_of_the_shifts": "The blank only adds HfO₂ to HfO₂, which should shift nothing, yet its vacuum step lies 0.26 ± 0.05 V from that of the stack with no layer, for an unknown cause. So the zero of these shifts is unsure by about that much, and those from the blank were mostly more negative than the measured ones.", "threshold_shift_of_all_cells_V": {"mean": -0.715, "standard_error": 0.075, "cells": 126, "mean_from_the_stack_with_no_layer": -0.449}, "r2SCAN": {"vacuum_step_hafnia_less_silica_eV": -0.116, "slab_gap_eV": 4.072, "highest_filled_state_shares": {"Si": 0.01, "O": 0.93, "Hf": 0.04, "Li": 0.01, "Ga": 0.01}, "lowest_empty_state_shares": {"Si": 0.06, "O": 0.44, "Hf": 0.47, "Li": 0.03, "Ga": 0.01}, "threshold_shift_V": -1.288, "largest_force_left_eV_per_angstrom": 0.069, "dopants": {"Ga": {"effective_coordination_number": 4.51, "oxygen_bond_angstrom": 1.9, "share_of_its_oxygens_on_Si": 0.7, "share_of_its_oxygens_on_Hf": 0.3}, "Li": {"effective_coordination_number": 3.4, "oxygen_bond_angstrom": 2.006, "share_of_its_oxygens_on_Si": 0.67, "share_of_its_oxygens_on_Hf": 0.43}}, "Si_O_Si_bridges": 41, "oxygens_on_one_Si": 14, "O_O_bonds": 0}, "structure_from_the_learned_potentials": {"cell_angstrom": [10.5, 10.5, 27.0], "elements": "Si O Si O O Si Si O Si O O O O Si O Si O O O O Si O Si O O Si Si Si O O O O Si O O Si O O O Si O O O Si O Si O O O O O O O Si Si O O O O O O O Si Si Si O Si O O Si O O O Hf O O O Hf Hf O Hf O O O O O O O O O O Hf O O O Hf O O O Hf O O O O O Hf O O O Hf O Hf O Hf Hf O Hf O O O O O Hf Hf O Hf Hf O O O Hf O Hf Hf O O Hf O O O Hf O Hf Hf O O Li O Li Li Ga O O O Li Li Li Ga", "tags": "00001100011011111111101000011110101011010100110101001100111000000000110012211121221212212221111111212211222122122122121112221111221221122122211111111111111111", "positions_angstrom": [[4.75, 7.036, 8.53], [2.42, 5.132, 5.784], [0.911, 1.338, 6.049], [9.968, 1.146, 5.28], [7.815, 0.639, 12.171], [7.4, 5.721, 9.17], [4.015, 5.354, 6.161], [6.361, 6.863, 8.74], [9.177, 10.267, 5.713], [8.203, 8.506, 11.481], [5.181, 0.968, 12.111], [8.077, 5.046, 7.882], [10.431, 9.933, 12.054], [2.576, 9.258, 14.955], [6.456, 4.676, 10.037], [9.266, 7.462, 10.948], [3.019, 4.48, 10.273], [9.387, 3.962, 12.3], [4.281, 0.514, 9.043], [2.22, 8.913, 9.026], [1.729, 4.697, 9.332], [4.184, 5.686, 7.77], [3.037, 10.148, 9.755], [8.884, 2.545, 7.994], [4.571, 6.675, 5.373], [6.017, 2.934, 6.136], [1.333, 4.062, 6.377], [6.625, 1.421, 11.517], [10.36, 8.05, 9.875], [7.338, 5.566, 12.483], [3.671, 9.343, 11.089], [9.097, 10.41, 7.353], [0.348, 3.584, 11.68], [2.568, 8.235, 5.392], [1.882, 0.586, 10.398], [8.727, 3.839, 7.021], [9.809, 6.572, 12.257], [6.682, 1.336, 9.859], [7.56, 3.459, 5.932], [8.919, 5.388, 12.96], [10.188, 4.301, 6.384], [6.812, 2.981, 11.944], [1.618, 2.688, 5.543], [0.97, 7.788, 8.745], [1.474, 6.259, 8.899], [0.358, 0.564, 11.03], [4.386, 8.223, 7.469], [0.258, 1.98, 11.841], [6.209, 0.022, 7.388], [9.812, 0.724, 9.765], [0.701, 8.116, 7.21], [10.209, 9.089, 5.192], [0.443, 4.102, 10.145], [3.887, 7.724, 11.484], [6.171, 10.5, 5.758], [0.667, 1.459, 7.648], [8.566, 6.275, 10.069], [2.773, 6.797, 12.132], [4.256, 7.116, 10.033], [5.818, 1.536, 5.297], [7.659, 10.104, 5.182], [1.819, 3.884, 7.899], [4.148, 8.184, 5.847], [5.887, 1.155, 8.498], [1.2, 8.951, 5.906], [4.926, 4.071, 5.744], [9.696, 1.158, 8.238], [5.078, 9.391, 5.257], [1.45, 4.178, 12.683], [6.369, 4.498, 11.685], [1.77, 10.483, 5.918], [5.759, 2.565, 7.707], [4.546, 8.093, 17.5], [4.544, 2.709, 21.393], [0.544, 9.712, 19.805], [6.881, 4.466, 18.089], [4.041, 10.199, 15.217], [5.703, 9.678, 17.709], [7.21, 7.958, 20.29], [6.871, 9.854, 16.093], [4.546, 6.207, 21.392], [3.401, 0.959, 21.815], [8.978, 5.138, 14.526], [5.843, 7.957, 21.763], [3.408, 4.989, 14.307], [0.546, 6.211, 19.805], [5.794, 9.711, 19.806], [9.559, 2.925, 15.998], [0.591, 4.458, 21.76], [8.32, 2.708, 20.002], [8.322, 6.209, 20.0], [2.916, 4.382, 16.115], [7.063, 8.024, 18.131], [9.398, 9.309, 16.649], [4.3, 5.002, 17.374], [5.594, 6.422, 17.692], [1.79, 0.987, 18.152], [1.637, 10.133, 15.968], [8.65, 4.459, 21.813], [0.461, 6.084, 17.628], [5.791, 2.71, 19.806], [3.402, 7.96, 21.814], [1.734, 2.654, 16.082], [1.268, 7.941, 18.092], [0.541, 2.708, 19.802], [9.796, 2.708, 21.389], [3.4, 4.459, 21.818], [4.507, 0.844, 17.858], [5.842, 4.458, 21.762], [9.798, 9.708, 21.393], [7.014, 1.023, 18.14], [9.795, 6.208, 21.39], [0.594, 0.96, 21.762], [8.295, 4.565, 16.455], [1.959, 4.459, 20.289], [3.072, 9.71, 20.003], [3.067, 1.146, 16.532], [5.794, 6.208, 19.805], [2.517, 9.763, 13.389], [9.198, 6.546, 16.782], [1.74, 4.411, 18.154], [8.652, 0.961, 21.817], [4.546, 9.709, 21.392], [7.209, 0.959, 20.291], [6.676, 6.256, 15.968], [0.483, 9.787, 17.677], [7.987, 8.025, 16.02], [7.099, 2.716, 16.137], [3.069, 2.71, 20.004], [3.073, 6.208, 20.003], [5.772, 2.656, 17.627], [5.842, 0.96, 21.764], [1.958, 0.958, 20.288], [4.434, 9.979, 13.118], [8.126, 8.336, 14.085], [8.321, 9.709, 20.009], [1.961, 7.959, 20.288], [4.286, 2.715, 16.175], [8.652, 7.956, 21.816], [0.593, 7.96, 21.761], [7.208, 4.459, 20.288], [9.785, 1.032, 17.74], [8.38, 0.977, 16.235], [0.337, 2.781, 17.638], [1.156, 5.42, 15.86], [5.062, 8.102, 12.608], [1.944, 6.408, 14.286], [9.657, 4.428, 17.98], [8.989, 1.925, 13.098], [5.167, 5.661, 14.251], [8.808, 9.74, 12.994], [4.94, 4.861, 12.243], [8.982, 0.56, 14.438], [2.662, 7.74, 15.182], [4.572, 4.203, 9.262], [0.21, 4.021, 14.803], [7.008, 7.669, 12.674], [3.093, 4.945, 12.32]]}, "structure_after_r2SCAN": {"cell_angstrom": [10.5, 10.5, 27.0], "elements": "Si O Si O O Si Si O Si O O O O Si O Si O O O O Si O Si O O Si Si Si O O O O Si O O Si O O O Si O O O Si O Si O O O O O O O Si Si O O O O O O O Si Si Si O Si O O Si O O O Hf O O O Hf Hf O Hf O O O O O O O O O O Hf O O O Hf O O O Hf O O O O O Hf O O O Hf O Hf O Hf Hf O Hf O O O O O Hf Hf O Hf Hf O O O Hf O Hf Hf O O Hf O O O Hf O Hf Hf O O Li O Li Li Ga O O O Li Li Li Ga", "tags": "00001100011011111111101000011110101011010100110101001100111000000000110012211121221212212221111111212211222122122122121112221111221221122122211111111111111111", "positions_angstrom": [[4.75, 7.036, 8.53], [2.42, 5.132, 5.784], [0.911, 1.338, 6.049], [9.968, 1.146, 5.28], [7.967, 0.834, 12.023], [7.421, 5.744, 9.153], [4.015, 5.354, 6.161], [6.361, 6.863, 8.74], [9.177, 10.267, 5.713], [8.15, 8.646, 11.313], [5.289, 0.982, 12.086], [8.077, 5.046, 7.882], [10.488, 9.984, 12.048], [2.553, 9.572, 14.806], [6.502, 4.682, 10.006], [9.224, 7.597, 10.85], [3.001, 4.506, 10.259], [9.39, 4.076, 12.235], [4.295, 0.539, 9.018], [2.239, 8.911, 9.026], [1.722, 4.712, 9.313], [4.184, 5.686, 7.77], [3.057, 10.163, 9.732], [8.884, 2.545, 7.994], [4.571, 6.675, 5.373], [6.017, 2.934, 6.136], [1.333, 4.062, 6.377], [6.684, 1.532, 11.474], [10.352, 8.15, 9.813], [7.342, 5.682, 12.394], [3.775, 9.388, 11.034], [9.097, 10.41, 7.353], [0.356, 3.653, 11.649], [2.568, 8.235, 5.392], [1.914, 0.614, 10.37], [8.727, 3.839, 7.021], [9.807, 6.728, 12.145], [6.694, 1.413, 9.831], [7.56, 3.459, 5.932], [8.936, 5.54, 12.833], [10.188, 4.301, 6.384], [6.766, 3.081, 11.969], [1.618, 2.688, 5.543], [0.97, 7.788, 8.745], [1.462, 6.267, 8.884], [0.399, 0.622, 11.019], [4.386, 8.223, 7.469], [0.292, 2.053, 11.81], [6.209, 0.022, 7.388], [9.841, 0.747, 9.764], [0.701, 8.116, 7.21], [10.209, 9.089, 5.192], [0.425, 4.141, 10.108], [3.878, 7.774, 11.446], [6.171, 10.5, 5.758], [0.667, 1.459, 7.648], [8.6, 6.347, 9.994], [2.675, 6.924, 12.033], [4.25, 7.116, 10.022], [5.818, 1.536, 5.297], [7.659, 10.104, 5.182], [1.819, 3.884, 7.899], [4.148, 8.184, 5.847], [5.887, 1.155, 8.498], [1.2, 8.951, 5.906], [4.926, 4.071, 5.744], [9.696, 1.158, 8.238], [5.078, 9.391, 5.257], [1.444, 4.278, 12.65], [6.359, 4.596, 11.651], [1.77, 10.483, 5.918], [5.759, 2.565, 7.707], [4.557, 8.431, 17.312], [4.609, 3.127, 21.15], [0.608, 10.131, 19.562], [6.978, 4.885, 17.886], [4.056, 10.435, 15.115], [5.674, 10.069, 17.478], [7.275, 8.377, 20.047], [6.846, 10.221, 15.875], [4.611, 6.626, 21.149], [3.466, 1.378, 21.572], [9.042, 5.416, 14.394], [5.908, 8.376, 21.52], [3.454, 5.345, 14.164], [0.611, 6.629, 19.562], [5.859, 10.13, 19.563], [9.57, 3.247, 15.838], [0.656, 4.877, 21.516], [8.385, 3.127, 19.758], [8.387, 6.628, 19.756], [2.97, 4.717, 15.962], [7.07, 8.403, 17.891], [9.372, 9.699, 16.529], [4.48, 5.16, 17.227], [5.618, 6.774, 17.482], [1.834, 1.391, 17.904], [1.601, 10.512, 15.724], [8.715, 4.878, 21.57], [0.522, 6.489, 17.381], [5.856, 3.129, 19.563], [3.467, 8.378, 21.571], [1.756, 3.035, 15.847], [1.321, 8.353, 17.842], [0.606, 3.126, 19.559], [9.86, 3.126, 21.146], [3.464, 4.878, 21.574], [4.518, 1.262, 17.62], [5.906, 4.876, 21.519], [9.863, 10.127, 21.15], [7.031, 1.424, 17.898], [9.86, 6.626, 21.147], [0.659, 1.379, 21.519], [8.357, 4.92, 16.285], [2.024, 4.878, 20.046], [3.137, 10.128, 19.76], [3.087, 1.504, 16.282], [5.859, 6.627, 19.562], [2.606, 10.036, 13.224], [9.245, 6.931, 16.569], [1.837, 4.825, 17.91], [8.717, 1.38, 21.574], [4.611, 10.128, 21.148], [7.274, 1.378, 20.048], [6.672, 6.648, 15.751], [0.498, 10.183, 17.469], [7.992, 8.386, 15.89], [7.1, 3.139, 15.927], [3.134, 3.128, 19.761], [3.138, 6.627, 19.76], [5.745, 3.125, 17.373], [5.907, 1.379, 21.521], [2.023, 1.377, 20.044], [4.54, 10.022, 13.087], [8.081, 8.614, 13.929], [8.386, 10.128, 19.766], [2.025, 8.378, 20.045], [4.295, 3.047, 15.868], [8.716, 8.375, 21.573], [0.658, 8.379, 21.518], [7.273, 4.878, 20.045], [9.819, 1.423, 17.584], [8.38, 1.358, 16.116], [0.386, 3.154, 17.431], [1.2, 5.76, 15.638], [5.044, 8.063, 12.61], [1.946, 6.736, 14.074], [9.752, 4.826, 17.768], [8.977, 2.17, 13.024], [5.161, 6.208, 14.035], [8.855, 9.979, 12.951], [4.918, 5.026, 12.095], [9.008, 0.842, 14.34], [2.645, 8.055, 15.028], [4.582, 4.219, 9.305], [0.329, 4.278, 14.64], [7.043, 7.826, 12.555], [3.076, 5.078, 12.274]]}, "run_times": ["melt and quench of 2 cells with the learned potential PET-MAD, 64 runs (158 atoms): 2,067 to 6,569 s each on 4 vCPUs (AMD EPYC, Intel Xeon).", "r²SCAN relaxation, 126 runs (158 atoms): 96 to 869 s each on 16 vCPUs (AMD EPYC, Intel Xeon).", "HSE06 single point, 4 runs (158 atoms): 362 to 880 s each on 16 vCPUs (AMD EPYC, Intel Xeon)."]}